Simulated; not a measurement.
{"conductor": "Mo (bcc)", "boundary": "Σ11 (332)[1-10] symmetric tilt boundary", "disorientation_deg": 50.5, "guest": "F", "series": ["The resistance that guests add to the Σ11 (332)[1-10] symmetric tilt boundary of Mo (bcc)", "The resistance that F adds to conductors' grain boundaries"], "method": "Landauer transmission at zero bias between two semi-infinite perfect crystals, from plane-wave PAW DFT in our DFT code, in r²SCAN, PBEsol and LAK (the meta-GGA of Lebeda, Aschebrock and Kümmel), all on one structure. The junction's potential comes from a slab of 73 atoms, with about 15 Å or more of each crystal, k-points that span 38 Å or more, a Gaussian smearing of 0.1 eV and no search for lower electronic states. Each crystal's potential comes from a bulk run of its own. The plane waves fade out smoothly around 570 eV in r²SCAN, 510 eV in PBEsol and 570 eV in LAK. The conductance per area, G, is averaged over the electrons' energies at 300 K, with the atoms at rest, and is summed over 1,237 inequivalent k-points in r²SCAN, which the program refined. With G₁ and G₂ the perfect crystals' ballistic conductances, the specific resistance is 1/G − (1/G₁ + 1/G₂)/2, a formula that takes the arriving electrons' directions to be randomised. 1 fΩ m² is 10⁻¹⁵ Ω m². Those sizes and methods are of the cell with 4.3 guests per nm². The clean boundary has the same cutoffs, in its own repeat.", "structure_found_by": "The clean boundary is flat, ordered and at 0 K. 5,443 trials on interatomic potentials, ranked by the learned potential PET-MAD, proposed its forms. r²SCAN relaxed the best in a periodic bicrystal, whose boundaries are about 13 Å apart, and this is the lowest that ended soundly, or the simplest that ties with it. It was then set between two perfect crystals at r²SCAN's lattice, which were held at the offset of that bicrystal's grains, and r²SCAN relaxed the 19 Å between them again, in a slab with about 7 Å or more of each. At 1.07 guests per nm², a learned potential proposed the guest's sites, r²SCAN relaxed 10 of them, and the lowest sound one was taken. Each denser cell starts from that site in a smaller repeat, with no new search, so it needn't be the lowest form at its coverage, and whether it would form wasn't calculated. Every cell was relaxed as a bicrystal with guests at one of its two boundaries, whose grains could part and slide, and then between perfect crystals as the clean one was. The guests are an ordered array, and not a random one. The dilute guest had no moment over 0.1 μB, so no cell has spin.", "tests": "On 15 ordered grain boundaries in 11 conductors, 25 Å of each crystal in the slab changed the resistance by at most 0.5%. Relaxing a region about 10 Å thicker around each of those boundaries changed its resistance by at most 2%. As a second code, SIESTA with TBtrans repeated 200 of our smaller ordered boundaries in PBEsol, on the same structures and by the same formula. Of those, 95 had a guest, and 183 were drawn at random. It gave no result on 2 more. Our DFT code's whole resistance differed from SIESTA's by a median 1.3%, and by at most 20%. In seven null tests, in which the guest was the host's own atom in a shaken supercell, the resistance came within 1.5% of the clean boundary's, and our margin for a real change is twice that. Without the refined run, what the guests add in the main method moved by a median 0.2% of the clean boundary's resistance, and by at most 3%, in 51 cells of 19 cases. A null test at copper's coherent twin was then 3.6% off, so without that run the margin is 7% at a boundary that reflects under a tenth.", "lab_check": "We found no usable measurement of what a known amount of an impurity adds to a boundary's resistance. On elemental metals' clean boundaries this method missed its lab check, as in earlier studies, since real polycrystals resisted up to several times as much.", "the_dilute_site": {"about": "In r²SCAN, PBEsol and RPBE, on r²SCAN's structures, scaled to each method's lattice, at a fixed length and at 0 K. A negative energy favours the boundary over the guest's lowest site in the bulk. In 20 tests, twice the area moved such an energy by about 0.04 eV on average (3 to 6% of the mean size), and by 0.2 eV at most. The lab check above isn't of these energies.", "sort": "an added atom", "distance_from_the_boundary's_plane_A": 0.67, "segregation_energy_eV": {"r²SCAN": -2.44, "PBEsol": -2.29, "RPBE": -2.09}}, "by_coverage": [{"guests_per_nm2": 1.07, "guests'_spacing_along_their_rows_and_between_those_A": [10.3, 9.0], "doubts": ["Some of these results are doubtful; see the notes after them."], "results": {"r²SCAN": {"specific_resistance_fOhm_m2": 0.931, "conductance_per_fOhm_m2": 0.5677, "perfect_crystal's_ballistic_conductance_per_fOhm_m2": 1.2, "percent_of_channels_reflected": 52.8, "program's_estimate_of_the_k_sum's_error_in_the_conductance_percent": 0.8}, "PBEsol": {"specific_resistance_fOhm_m2": 0.894, "conductance_per_fOhm_m2": 0.5895, "perfect_crystal's_ballistic_conductance_per_fOhm_m2": 1.25, "percent_of_channels_reflected": 52.7, "program's_estimate_of_the_k_sum's_error_in_the_conductance_percent": 0.9}, "LAK": {"specific_resistance_fOhm_m2": 0.981, "conductance_per_fOhm_m2": 0.542, "perfect_crystal's_ballistic_conductance_per_fOhm_m2": 1.16, "percent_of_channels_reflected": 53.2, "program's_estimate_of_the_k_sum's_error_in_the_conductance_percent": 0.8}}, "clean_boundary's_specific_resistance_fOhm_m2": {"r²SCAN": 0.914, "PBEsol": 0.886, "LAK": 0.957}, "added_resistance_fOhm_m2": {"r²SCAN": 0.017, "PBEsol": 0.009, "LAK": 0.024}, "added_as_percent_of_the_clean": {"r²SCAN": 2, "PBEsol": 1, "LAK": 2}, "agreement": "The change is within our margin of 3% in every method.", "in_r²SCAN": {"guest's_neighbours_within_1.25_times_its_shortest_bonds_A": {"Mo": [2.15, 2.21, 2.23, 2.27, 2.28]}, "widening_over_the_clean_boundary_A": 0.05, "grains'_slide_from_the_start_A": 0.09, "largest_change_in_a_distance_under_3.5_A_from_the_start_A": 0.06, "guest's_Bader_charge_e": -0.81}, "notes_on_the_results": {"doubts": ["In r²SCAN and PBEsol and LAK this cell or the clean one lacks the second, refined self-consistent run, so their difference is less sure.", "In the transmission's longer slab r²SCAN leaves a force of 0.13 eV/Å on a relaxed atom."]}}, {"guests_per_nm2": 4.3, "guests'_spacing_along_their_rows_and_between_those_A": [4.5, 5.2], "doubts": ["Some of these results are doubtful; see the notes after them."], "results": {"r²SCAN": {"specific_resistance_fOhm_m2": 1.06, "conductance_per_fOhm_m2": 0.5291, "perfect_crystal's_ballistic_conductance_per_fOhm_m2": 1.2, "percent_of_channels_reflected": 56.1, "program's_estimate_of_the_k_sum's_error_in_the_conductance_percent": 0.8}, "PBEsol": {"specific_resistance_fOhm_m2": 1.01, "conductance_per_fOhm_m2": 0.5511, "perfect_crystal's_ballistic_conductance_per_fOhm_m2": 1.25, "percent_of_channels_reflected": 55.8, "program's_estimate_of_the_k_sum's_error_in_the_conductance_percent": 0.8}, "LAK": {"specific_resistance_fOhm_m2": 1.12, "conductance_per_fOhm_m2": 0.5048, "perfect_crystal's_ballistic_conductance_per_fOhm_m2": 1.16, "percent_of_channels_reflected": 56.3, "program's_estimate_of_the_k_sum's_error_in_the_conductance_percent": 0.8}}, "clean_boundary's_specific_resistance_fOhm_m2": {"r²SCAN": 0.914, "PBEsol": 0.886, "LAK": 0.957}, "added_resistance_fOhm_m2": {"r²SCAN": 0.146, "PBEsol": 0.126, "LAK": 0.159}, "added_as_percent_of_the_clean": {"r²SCAN": 16, "PBEsol": 14, "LAK": 17}, "agreement": "All 3 methods with a value have it raise the resistance, by 14% to 17%.", "in_r²SCAN": {"guest's_neighbours_within_1.25_times_its_shortest_bonds_A": {"Mo": [2.16, 2.19, 2.24, 2.26, 2.43, 2.67]}, "widening_over_the_clean_boundary_A": 0.28, "grains'_slide_from_the_start_A": 0.18, "largest_change_in_a_distance_under_3.5_A_from_the_start_A": 0.57, "guest's_Bader_charge_e": -0.82}, "notes_on_the_results": {"doubts": ["In r²SCAN and PBEsol and LAK this cell or the clean one lacks the second, refined self-consistent run, so their difference is less sure.", "In the transmission's longer slab r²SCAN leaves a force of 0.12 eV/Å on a relaxed atom."]}}], "the_boundary": {"about": "In r²SCAN, for the clean boundary in the periodic bicrystal. A bond joins atoms within 3.8 Å. An atom is disturbed if its neighbours lie, as a root mean square, over a tenth of the shortest bond from their places in either grain.", "lattice_constants_A": [3.151, 3.151, 3.151], "energy_J_m2": 1.934, "excess_volume_A3_per_A2": 0.22, "repeat's_area_A2": 23.3, "the_boundary's_plane_is": "a glide plane", "disturbed_atoms_per_nm2": 25.8, "net_bonds_missing_per_nm2": 0.0, "shortest_distances_A": {"bicrystal": {"Mo–Mo": 2.53}, "bulk": {"Mo–Mo": 2.73}}}, "structure_at_4.3_guests_per_nm2": {"guest's_place_among_the_atoms_between_counted_from_0": 16, "repeat_in_the_plane_A": [[4.4559, 0.0, 0.0], [0.0, 5.225, 0.0]], "lower_crystal": {"fills_the_heights_below_A": 3.474, "vectors_A": [[-4.4559, 0.0, 0.0], [0.0, -5.225, 0.0], [2.2279, -1.425, 0.6717]], "atoms_A": [["Mo", 2.218, 3.923, 6.497]]}, "atoms_between_A": [["Mo", 2.219, 4.395, 3.817], ["Mo", 4.448, 2.977, 4.493], ["Mo", 2.221, 1.556, 5.152], ["Mo", 4.449, 0.132, 5.825], ["Mo", 2.223, 3.936, 6.498], ["Mo", 4.451, 2.515, 7.167], ["Mo", 2.223, 1.081, 7.845], ["Mo", 4.448, 4.89, 8.511], ["Mo", 2.221, 3.46, 9.2], ["Mo", 4.448, 2.038, 9.858], ["Mo", 2.221, 0.6, 10.543], ["Mo", 4.454, 4.423, 11.201], ["Mo", 2.196, 3.023, 11.865], ["Mo", 0.013, 1.54, 12.426], ["Mo", 2.132, 5.205, 13.392], ["Mo", 0.115, 3.991, 13.81], ["F", 2.858, 1.94, 13.933], ["Mo", 0.133, 1.626, 15.237], ["Mo", 2.334, 3.18, 15.748], ["Mo", 0.157, 4.579, 16.418], ["Mo", 2.373, 0.757, 17.098], ["Mo", 0.148, 2.202, 17.761], ["Mo", 2.377, 3.617, 18.422], ["Mo", 0.15, 5.04, 19.116], ["Mo", 2.38, 1.244, 19.765], ["Mo", 0.156, 2.664, 20.453], ["Mo", 2.385, 4.084, 21.117], ["Mo", 0.156, 0.291, 21.781], ["Mo", 2.386, 1.706, 22.463]], "upper_crystal": {"fills_the_heights_above_A": 22.799, "vectors_A": [[4.4559, 0.0, 0.0], [0.0, 5.225, 0.0], [-2.2279, 1.425, 0.6717]], "atoms_A": [["Mo", 2.386, 1.238, 19.777]]}}, "run_times": ["r²SCAN relaxation between two leads, in our DFT code, 2 runs (48 to 49 atoms): 47 to 280 s each on 16 vCPUs (AMD EPYC, Intel Xeon 6975P-C).", "r²SCAN relaxation of a bicrystal and its third vector, in our DFT code, 2 runs (152 to 153 atoms): 123 to 901 s each on 32 vCPUs (AMD EPYC, AMD EPYC 9755).", "r²SCAN relaxation between two leads, in our DFT code (193 atoms): 590 s on 32 vCPUs (AMD EPYC).", "r²SCAN transmission in our DFT code, in which at least one calculation stopped for want of memory (289 atoms): 1,569 s on 32 vCPUs (Intel Xeon).", "r²SCAN transmission in our DFT code (289 atoms): 658 s on one H100.", "PBEsol transmission in our DFT code (289 atoms): 630 s on one H100.", "LAK transmission in our DFT code (289 atoms): 718 s on one H100.", "r²SCAN transmission in our DFT code, 2 runs (72 to 73 atoms): 1,082 to 4,908 s each on 16 vCPUs (Intel Xeon).", "PBEsol transmission in our DFT code, 2 runs (72 to 73 atoms): 604 to 1,508 s each on 16 vCPUs (AMD EPYC).", "LAK transmission in our DFT code, 2 runs (72 to 73 atoms): 717 to 1,803 s each on 16 vCPUs (AMD EPYC).", "r²SCAN relaxation of a bicrystal and its third vector, in our DFT code, 2 runs (38 to 39 atoms): 38 to 224 s each on 16 vCPUs (Intel Xeon)."]}